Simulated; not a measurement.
{"capacitor": "A film of tetragonal (P4mm) BaTiO₃ (001), 17 cation planes thick, ending in TiO₂, at the polar bulk's lattice, on SrO-ended SrRuO₃(001) and under SrO-ended SrVO₃(001)", "model": "It's a periodic stack at 0 K, which starts as one domain with abrupt, coherent interfaces, though the search may move their outermost anions. The two electrodes' slabs touch across the cell's boundary, which shorts the capacitor. The cell's area is 15.7 Å², each plane has 1 of the film's cations, and the electrodes are strained onto it. All but three planes at each face of the film move sideways as one, so in its middle the octahedra can't tilt, nor the film polarise in its plane. Each electrode is centred on the fourfold axis of a simple perovskite's cell, and the stack is held to whatever symmetry it has.", "method": "Plane-wave PAW DFT in VASP 6.6.1 at 520 eV, with 6 irreducible k-points, Gaussian smearing of 0.15 eV and no spin. For each face the learned potential PET-MAD proposed structures, from the registries that keep a simple perovskite's fourfold axis, at one orientation of the electrode. PET-MAD alone chose the two electrodes' registry on each other. The whole stack's atoms and its third cell vector were then relaxed in r²SCAN+rVV10, with PET-MAD proposing the steps. Every other method is a single point on that structure. A barrier is the distance from the Fermi level to the film's band edge, extrapolated to its outermost cations along the straight line of the electrostatic potential at its middle's atoms, whose slope is the field. In a polar (001) fluorite that line is fitted with a tail from each face, which falls to 31% a plane, so its field is the one that the middle would have without the faces' distortions. r²SCAN+rVV10's edges are those of a crystal that repeats the film's middle, on a Γ-centred mesh and without spin–orbit coupling. Each other method's edges are those, moved by its difference from r²SCAN+rVV10 in the bulk. r²SCAN+rVV10, PBEsol, LDA and RPBE, whose gaps are too small, are each self-consistent in the whole stack. The values with HSE06's edges keep r²SCAN+rVV10's potential and Fermi level in the stack. The polarisation is the Berry phase of the crystal that repeats the middle, and the displacement field adds the electrons' response to the film's field, by PBEsol's optical permittivity. A layer's offset is null where it lacks a fifth or more of the bulk's anions. A contact is a pair within 1.2 times the sum of its covalent radii, and isn't a bond where anions lie between two metals.", "known_errors": "These ideal interfaces miss our marks against measured ones, which are rough, oxidised and full of defects. Our 52 barriers with HSE06's edges are a mean of 0.6 eV (28%) off, counting three that we couldn't calculate as wholly wrong, and their changes between electrodes 0.47 eV (94%), with 71% of signs right. In GaN the Fermi level always came out too near the valence band, by up to 1.2 eV. In our own tests, HSE06 in the whole stack differed from its edges alone by a mean of 0.15 eV, and by up to 0.7 (25%). An electrode twice as thick moved two stacks' barriers by up to 0.07 eV (3%), and Quantum ESPRESSO matched VASP's PBEsol barriers to a mean of 0.01 eV (under 1%). The barriers' changes on switching also miss our mark. Eight are a mean of 0.7 eV (130%) from measured ones, which is worse than guessing no change. SrRuO₃'s screening length on BaTiO₃ is 2.1 and 3.4 times two measured ones. An electrode twice as thick moved two stacks' changes by 0.05 eV (14 and 10%). Faces of nearly the same energy can have very different barriers, and the search can miss a lower one. Between HfO₂, Hf₀.₅Zr₀.₅O₂ and ZrO₂ on one electrode, beyond the usual shift between those films, 30% of the barriers differed by over 0.25 eV (14% of their mean), and the worst by 2.5 eV, which can reverse the change on switching. So such a difference may come from the face that was found, and not from the film or electrode.", "numerical_checks": {"polarised_upwards": "The relaxation took 8 DFT points, and left a largest force of 0.013 eV/Å. A single point with spin ended with moments of up to 1.40 µB, on Ru, and an energy 1.195 eV a cell lower. A finer k-mesh moves PBEsol's barriers by up to 0.052 eV (2.9% of its gap), and the voltage across the film from 0.351 to 0.389 V (by 11%). Spin moves r²SCAN+rVV10's barriers by up to 0.136 eV (6.1% of its gap), and the voltage across the film from 0.354 to 0.522 V (by 47%).", "polarised_downwards": "The relaxation took 6 DFT points, and left a largest force of 0.013 eV/Å. A single point with spin ended with moments of up to 1.40 µB, on Ru, and an energy 1.198 eV a cell lower. A finer k-mesh moves PBEsol's barriers by up to 0.055 eV (3.0% of its gap), and the voltage across the film from 0.348 to 0.390 V (by 12%). Spin moves r²SCAN+rVV10's barriers by up to 0.142 eV (6.4% of its gap), and the voltage across the film from 0.351 to 0.528 V (by 51%)."}, "doubts": ["Some of these results are doubtful; see the notes after them."], "the_film's_bulk": {"lattice": "stress-free", "atoms_in_its_cell": 5, "that_cell's_r²SCAN+rVV10_edges_A": [3.965, 3.965, 4.061], "angles_deg": [90.0, 90.0, 90.0], "gaps_eV": {"r²SCAN+rVV10": 2.23, "PBEsol": 1.83, "LDA": 1.78, "RPBE": 1.91, "TASK": 2.62, "HSE06": 3.33}, "the_polar_phase's_r²SCAN+rVV10_polarisation_across_the_film_uC_per_cm2": 34.4, "its_PBEsol_optical_permittivity": 5.65}, "the_bottom_electrode": {"crystal": "cubic perovskite SrRuO₃", "face": "SrO-ended SrRuO₃(001)", "r²SCAN+rVV10_bulk_a_b_c_A": [3.919, 3.919, 3.919], "principal_strains_to_fit_the_film_percent": [1.2, 1.2], "atomic_planes": 7, "atoms_in_its_first_plane": {"Sr": 1, "O": 1}}, "the_top_electrode": {"crystal": "cubic perovskite SrVO₃", "face": "SrO-ended SrVO₃(001)", "r²SCAN+rVV10_bulk_a_b_c_A": [3.82, 3.82, 3.82], "principal_strains_to_fit_the_film_percent": [3.8, 3.8], "atomic_planes": 7, "atoms_in_its_first_plane": {"Sr": 1, "O": 1}}, "polarised_upwards": {"outcome": "Its polarisation reversed.", "between_the_outermost_cation_planes_A": 32.35, "barriers_at_the_bottom_and_top_eV": {"HSE06's edges on r²SCAN+rVV10's line-up": {"for_electrons": [0.58, 0.94], "for_holes": [2.74, 2.39]}, "r²SCAN+rVV10": {"for_electrons": [0.19, 0.55], "for_holes": [2.03, 1.67]}, "PBEsol": {"for_electrons": [0.02, 0.38], "for_holes": [1.79, 1.44]}, "LDA": {"for_electrons": [-0.02, 0.36], "for_holes": [1.79, 1.41]}, "RPBE": {"for_electrons": [0.06, 0.45], "for_holes": [1.85, 1.46]}, "PBEsol_on_a_finer_k-mesh": {"for_electrons": [0.04, 0.43], "for_holes": [1.78, 1.39]}, "r²SCAN+rVV10_with_spin": {"for_electrons": [0.06, 0.58], "for_holes": [2.16, 1.64]}}, "upward_field_in_the_film_MV_per_cm": {"r²SCAN+rVV10": 1.1, "PBEsol": 1.1, "LDA": 1.2, "RPBE": 1.2}, "r²SCAN+rVV10_in_the_middle": {"upward_polarisation_of_its_structure_at_no_field_uC_per_cm2": -30.5, "upward_displacement_field_uC_per_cm2": -29.9, "strain_across_the_film_percent": -0.4}, "r²SCAN+rVV10_cation_planes_from_the_bottom": {"height_A": [0.0, 2.05, 4.02, 6.1, 8.06, 10.15, 12.11, 14.2, 16.15, 18.24, 20.2, 22.29, 24.25, 26.34, 28.3, 30.38, 32.35], "cations'_offset_above_their_layer's_anions_A": [-0.09, -0.11, -0.12, -0.11, -0.12, -0.11, -0.12, -0.11, -0.12, -0.11, -0.12, -0.11, -0.12, -0.11, -0.12, -0.11, -0.14], "that_offset_in_the_bulk_A": [0.14, 0.13, 0.14, 0.13, 0.14, 0.13, 0.14, 0.13, 0.14, 0.13, 0.14, 0.13, 0.14, 0.13, 0.14, 0.13, 0.14], "states_at_the_Fermi_level_per_eV_and_cation": [0.08, 0.0014, 0.0048, 3.2e-05, 0.00034, 1.8e-06, 2.5e-05, 1.2e-07, 1.7e-06, 2.3e-08, 1.2e-06, 2.4e-07, 1.8e-05, 4.8e-06, 0.00032, 0.00013, 0.0069], "cations'_mean_Bader_charge_e": [2.28, 1.56, 2.29, 1.56, 2.29, 1.56, 2.29, 1.56, 2.29, 1.56, 2.29, 1.56, 2.29, 1.56, 2.29, 1.56, 2.3]}, "r²SCAN+rVV10_interfaces": {"bottom": {"outermost_cations_to_the_electrode's_first_plane_A": 1.87, "that_plane's_buckling_A": 0.11, "outermost_non-metals'_heights_beyond_those_cations_A": {"O": [-0.09, -0.09]}, "contacts_from_the_film_to_the_electrode": [{"pair": "Ti–O", "per_nm2": 6.4, "shortest_and_mean_A": [1.82, 1.82]}, {"pair": "O–Sr", "per_nm2": 25.4, "shortest_and_mean_A": [2.83, 2.83]}, {"pair": "Ti–Sr", "per_nm2": 25.4, "shortest_and_mean_A": [3.4, 3.4]}, {"pair": "Ba–Sr", "per_nm2": 6.4, "shortest_and_mean_A": [3.98, 3.98]}], "Bader_charge_of_the_electrode's_nearer_half_e_per_nm2": 0.57, "outermost_non-metals'_mean_Bader_charges_e": {"O": -1.32}, "search": "Of 2 structures relaxed on PET-MAD, no other was distinct and low enough to try in DFT."}, "top": {"outermost_cations_to_the_electrode's_first_plane_A": 2.0, "that_plane's_buckling_A": 0.11, "outermost_non-metals'_heights_beyond_those_cations_A": {"O": [0.14, 0.14]}, "contacts_from_the_film_to_the_electrode": [{"pair": "Ti–O", "per_nm2": 6.4, "shortest_and_mean_A": [2.05, 2.05]}, {"pair": "O–Sr", "per_nm2": 25.4, "shortest_and_mean_A": [2.68, 2.68]}, {"pair": "Ti–Sr", "per_nm2": 25.4, "shortest_and_mean_A": [3.41, 3.41]}, {"pair": "Ba–Sr", "per_nm2": 6.4, "shortest_and_mean_A": [3.92, 3.92]}], "Bader_charge_of_the_electrode's_nearer_half_e_per_nm2": 1.81, "outermost_non-metals'_mean_Bader_charges_e": {"O": -1.31}, "search": "Of 2 structures relaxed on PET-MAD, no other was distinct and low enough to try in DFT."}}, "r²SCAN+rVV10_structure": {"formula": "Ti9O46Ba8Sr8V3Ru3", "cell_A": [[3.965, 0.0, 0.0], [0.0, 3.965, 0.0], [1.983, 1.983, 61.404]], "atoms_x_y_z_A": "O 1.98 1.98 -13.64; Sr 3.97 3.97 -13.31; Ru 1.98 1.98 -11.63; O 3.97 1.98 -11.62; O 1.98 3.97 -11.62; O 1.98 1.98 -9.64; Sr 3.97 3.97 -9.61; Ru 1.98 1.98 -7.71; O 3.97 1.98 -7.70; O 1.98 3.97 -7.70; Sr 3.97 3.97 -5.78; O 1.98 1.98 -5.76; Ru 1.98 1.98 -3.82; O 3.97 1.98 -3.76; O 1.98 3.97 -3.76; Sr 3.97 3.97 -1.93; O 1.98 1.98 -1.82; Ti 1.98 1.98 0.00; O 1.98 3.97 0.09; O 3.97 1.98 0.09; Ba 3.97 3.97 2.05; O 1.98 1.98 2.17; Ti 1.98 1.98 4.02; O 1.98 3.97 4.14; O 3.97 1.98 4.14; Ba 3.97 3.97 6.10; O 1.98 1.98 6.21; Ti 1.98 1.98 8.06; O 1.98 3.97 8.18; O 3.97 1.98 8.18; Ba 3.97 3.97 10.15; O 1.98 1.98 10.26; Ti 1.98 1.98 12.11; O 1.98 3.97 12.23; O 3.97 1.98 12.23; Ba 3.97 3.97 14.20; O 1.98 1.98 14.30; Ti 1.98 1.98 16.15; O 1.98 3.97 16.28; O 3.97 1.98 16.28; Ba 3.97 3.97 18.24; O 1.98 1.98 18.35; Ti 1.98 1.98 20.20; O 1.98 0.00 20.32; O 3.97 1.98 20.32; Ba 3.97 3.97 22.29; O 1.98 1.98 22.40; Ti 1.98 1.98 24.25; O 1.98 3.97 24.37; O 3.97 1.98 24.37; Ba 3.97 3.97 26.34; O 1.98 1.98 26.44; Ti 1.98 1.98 28.30; O 1.98 0.00 28.42; O 3.97 1.98 28.42; Ba 3.97 3.97 30.38; O 1.98 1.98 30.49; Ti 1.98 1.98 32.35; O 1.98 0.00 32.49; O 3.97 1.98 32.49; Sr 3.97 3.97 34.30; O 1.98 1.98 34.41; V 1.98 1.98 36.21; O 3.97 1.98 36.24; O 1.98 3.97 36.24; Sr 3.97 3.97 38.06; O 1.98 1.98 38.09; V 1.98 1.98 39.96; O 3.97 1.98 39.97; O 1.98 3.97 39.97; Sr 3.97 3.97 41.81; O 1.98 1.98 41.85; O 3.97 1.98 43.69; O 1.98 3.97 43.69; V 1.98 1.98 43.72; Sr 0.00 3.97 45.40; O 1.98 1.98 45.57"}}, "polarised_downwards": {"outcome": "It stays polar, with 87% of the bulk's polarisation across its middle.", "between_the_outermost_cation_planes_A": 32.33, "barriers_at_the_bottom_and_top_eV": {"HSE06's edges on r²SCAN+rVV10's line-up": {"for_electrons": [0.59, 0.94], "for_holes": [2.73, 2.38]}, "r²SCAN+rVV10": {"for_electrons": [0.2, 0.55], "for_holes": [2.02, 1.67]}, "PBEsol": {"for_electrons": [0.03, 0.38], "for_holes": [1.79, 1.44]}, "LDA": {"for_electrons": [-0.01, 0.37], "for_holes": [1.78, 1.4]}, "RPBE": {"for_electrons": [0.06, 0.45], "for_holes": [1.84, 1.45]}, "PBEsol_on_a_finer_k-mesh": {"for_electrons": [0.05, 0.44], "for_holes": [1.77, 1.38]}, "r²SCAN+rVV10_with_spin": {"for_electrons": [0.06, 0.59], "for_holes": [2.16, 1.63]}}, "upward_field_in_the_film_MV_per_cm": {"r²SCAN+rVV10": 1.1, "PBEsol": 1.1, "LDA": 1.2, "RPBE": 1.2}, "r²SCAN+rVV10_in_the_middle": {"upward_polarisation_of_its_structure_at_no_field_uC_per_cm2": -30.0, "upward_displacement_field_uC_per_cm2": -29.5, "strain_across_the_film_percent": -0.4}, "r²SCAN+rVV10_cation_planes_from_the_bottom": {"height_A": [0.0, 2.05, 4.02, 6.1, 8.06, 10.14, 12.1, 14.19, 16.14, 18.23, 20.19, 22.27, 24.23, 26.31, 28.27, 30.35, 32.33], "cations'_offset_above_their_layer's_anions_A": [-0.08, -0.11, -0.12, -0.1, -0.12, -0.1, -0.12, -0.1, -0.12, -0.1, -0.12, -0.1, -0.12, -0.11, -0.12, -0.11, -0.14], "that_offset_in_the_bulk_A": [-0.14, -0.13, -0.14, -0.13, -0.14, -0.13, -0.14, -0.13, -0.14, -0.13, -0.14, -0.13, -0.14, -0.13, -0.14, -0.13, -0.14], "states_at_the_Fermi_level_per_eV_and_cation": [0.074, 0.0013, 0.0043, 3e-05, 0.0003, 1.6e-06, 2.2e-05, 1.1e-07, 1.6e-06, 2.3e-08, 1.3e-06, 2.5e-07, 1.9e-05, 4.8e-06, 0.00032, 0.00013, 0.0069], "cations'_mean_Bader_charge_e": [2.28, 1.56, 2.29, 1.56, 2.3, 1.56, 2.29, 1.56, 2.29, 1.56, 2.3, 1.56, 2.29, 1.56, 2.3, 1.56, 2.3]}, "r²SCAN+rVV10_interfaces": {"bottom": {"outermost_cations_to_the_electrode's_first_plane_A": 1.88, "that_plane's_buckling_A": 0.11, "outermost_non-metals'_heights_beyond_those_cations_A": {"O": [-0.08, -0.08]}, "contacts_from_the_film_to_the_electrode": [{"pair": "Ti–O", "per_nm2": 6.4, "shortest_and_mean_A": [1.82, 1.82]}, {"pair": "O–Sr", "per_nm2": 25.4, "shortest_and_mean_A": [2.83, 2.83]}, {"pair": "Ti–Sr", "per_nm2": 25.4, "shortest_and_mean_A": [3.4, 3.4]}, {"pair": "Ba–Sr", "per_nm2": 6.4, "shortest_and_mean_A": [3.98, 3.98]}], "Bader_charge_of_the_electrode's_nearer_half_e_per_nm2": 0.58, "outermost_non-metals'_mean_Bader_charges_e": {"O": -1.31}, "search": "Of 2 structures relaxed on PET-MAD, no other was distinct and low enough to try in DFT."}, "top": {"outermost_cations_to_the_electrode's_first_plane_A": 2.0, "that_plane's_buckling_A": 0.11, "outermost_non-metals'_heights_beyond_those_cations_A": {"O": [0.14, 0.14]}, "contacts_from_the_film_to_the_electrode": [{"pair": "Ti–O", "per_nm2": 6.4, "shortest_and_mean_A": [2.05, 2.05]}, {"pair": "O–Sr", "per_nm2": 25.4, "shortest_and_mean_A": [2.68, 2.68]}, {"pair": "Ti–Sr", "per_nm2": 25.4, "shortest_and_mean_A": [3.41, 3.41]}, {"pair": "Ba–Sr", "per_nm2": 6.4, "shortest_and_mean_A": [3.92, 3.92]}], "Bader_charge_of_the_electrode's_nearer_half_e_per_nm2": 1.81, "outermost_non-metals'_mean_Bader_charges_e": {"O": -1.31}, "search": "Of 2 structures relaxed on PET-MAD, no other was distinct and low enough to try in DFT."}}, "r²SCAN+rVV10_structure": {"formula": "Ti9O46Ba8Sr8Ru3V3", "cell_A": [[3.965, 0.0, 0.0], [0.0, 3.965, 0.0], [1.983, 1.983, 61.416]], "atoms_x_y_z_A": "O 1.98 1.98 -13.67; Sr 0.00 0.00 -13.35; Ru 1.98 1.98 -11.66; O 0.00 1.98 -11.65; O 1.98 0.00 -11.65; O 1.98 1.98 -9.67; Sr 0.00 0.00 -9.63; Ru 1.98 1.98 -7.73; O 0.00 1.98 -7.71; O 1.98 0.00 -7.71; Sr 0.00 0.00 -5.79; O 1.98 1.98 -5.77; Ru 1.98 1.98 -3.82; O 0.00 1.98 -3.76; O 1.98 0.00 -3.76; Sr 0.00 0.00 -1.93; O 1.98 1.98 -1.82; Ti 1.98 1.98 0.00; O 1.98 0.00 0.08; O 0.00 1.98 0.08; Ba 0.00 0.00 2.05; O 1.98 1.98 2.16; Ti 1.98 1.98 4.02; O 1.98 0.00 4.14; O 0.00 1.98 4.14; Ba 0.00 0.00 6.10; O 1.98 1.98 6.20; Ti 1.98 1.98 8.06; O 1.98 0.00 8.18; O 0.00 1.98 8.18; Ba 0.00 0.00 10.14; O 1.98 1.98 10.25; Ti 1.98 1.98 12.10; O 1.98 0.00 12.22; O 0.00 1.98 12.22; Ba 0.00 0.00 14.19; O 1.98 1.98 14.29; Ti 1.98 1.98 16.14; O 1.98 0.00 16.26; O 0.00 1.98 16.26; Ba 0.00 0.00 18.23; O 1.98 1.98 18.33; Ti 1.98 1.98 20.19; O 1.98 0.00 20.31; O 0.00 1.98 20.31; Ba 0.00 0.00 22.27; O 1.98 1.98 22.38; Ti 1.98 1.98 24.23; O 1.98 0.00 24.35; O 0.00 1.98 24.35; Ba 0.00 0.00 26.31; O 1.98 1.98 26.42; Ti 1.98 1.98 28.27; O 1.98 0.00 28.39; O 0.00 1.98 28.39; Ba 0.00 0.00 30.35; O 1.98 1.98 30.46; Ti 1.98 1.98 32.33; O 1.98 0.00 32.46; O 0.00 1.98 32.46; Sr 0.00 0.00 34.27; O 1.98 1.98 34.37; V 1.98 1.98 36.18; O 0.00 1.98 36.21; O 1.98 0.00 36.21; Sr 0.00 0.00 38.03; O 1.98 1.98 38.06; V 1.98 1.98 39.93; O 0.00 1.98 39.93; O 1.98 0.00 39.93; Sr 0.00 0.00 41.77; O 1.98 1.98 41.81; O 0.00 1.98 43.65; O 1.98 0.00 43.65; V 1.98 1.98 43.69; Sr 0.00 0.00 45.37; O 1.98 1.98 45.54"}}, "notes_on_the_results": {"doubts": ["With the film polarised upwards, it didn't keep its starting state throughout. Its polarisation reversed.", "With the film polarised upwards, spin moves r²SCAN+rVV10's barriers by up to 0.136 eV (6.1% of its gap), and the voltage across the film from 0.354 to 0.522 V (by 47%).", "With the film polarised upwards, in r²SCAN+rVV10 a band edge at a face is within 0.3 eV of the Fermi level or past it, so carriers may spill into the film and screen it more than they would with the true gap.", "With the film polarised downwards, spin moves r²SCAN+rVV10's barriers by up to 0.142 eV (6.4% of its gap), and the voltage across the film from 0.351 to 0.528 V (by 51%).", "With the film polarised downwards, in r²SCAN+rVV10 a band edge at a face is within 0.3 eV of the Fermi level or past it, so carriers may spill into the film and screen it more than they would with the true gap."]}, "run_times": ["r²SCAN+rVV10 relaxation of the film's bulk crystal in VASP (5 atoms): 494 s on 32 vCPUs (AMD EPYC).", "r²SCAN+rVV10, PBEsol, LDA, RPBE, TASK band edges of the film's bulk crystal in VASP (5 atoms): 51 s on 32 vCPUs (AMD EPYC).", "HSE06 band edges of the film's bulk crystal in VASP (5 atoms): 881 s on 32 vCPUs (AMD EPYC).", "r²SCAN+rVV10 Berry phases and PBEsol optical permittivity of the film's bulk crystal in VASP (5 atoms): 1,003 s on 32 vCPUs (AMD EPYC).", "r²SCAN+rVV10 relaxation of an electrode's bulk crystal in VASP, 2 runs (5 atoms): 482 to 609 s each on 16 vCPUs (AMD EPYC).", "search for an interface's structure with the learned potential PET-MAD, 4 runs (35 atoms): 32 to 37 s each on 8 vCPUs (AMD EPYC, Intel Xeon).", "search for the contact between two electrodes with the learned potential PET-MAD (34 atoms): 147 s on 32 vCPUs (AMD EPYC).", "first relaxation of a capacitor with the learned potential PET-MAD, 2 runs (77 atoms): 16 to 17 s each on 8 vCPUs (AMD EPYC).", "r²SCAN+rVV10 relaxation of a capacitor in VASP, with steps from PET-MAD, 3 runs (77 atoms): 1,907 to 4,506 s each on 32 vCPUs (AMD EPYC, Intel Xeon).", "r²SCAN+rVV10 single point of a capacitor in VASP, with Bader charges by critic2, 2 runs (77 atoms): 833 to 1,964 s each on 32 vCPUs (AMD EPYC).", "PBEsol, LDA, RPBE single points of a capacitor in VASP, 2 runs (77 atoms): 575 to 759 s each on 32 vCPUs (AMD EPYC).", "PBEsol single point of a capacitor in VASP, 2 runs (77 atoms): 431 to 505 s each on 32 vCPUs (AMD EPYC, Intel Xeon).", "r²SCAN+rVV10 single point of a capacitor with spin in VASP, 2 runs (77 atoms): 2,575 to 2,733 s each on 32 vCPUs (AMD EPYC).", "single points of a capacitor in VASP, with no result, 2 runs: 829 to 1,142 s each on 32 vCPUs (AMD EPYC, Intel Xeon).", "r²SCAN+rVV10 band edges and Berry phase of a crystal that repeats the film's middle in VASP, 2 runs (5 atoms): 87 to 118 s each on 32 vCPUs (AMD EPYC)."]}